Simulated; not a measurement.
{"property": "capture of carriers at a defect's level", "host": "α-quartz SiO₂", "formula": "SiO2", "space_group": "P3_221", "defect": "Al on a site of Si next to an interstitial Cu", "symbol": "Al_Si–Cu_i", "level": "(+1/0)", "series": ["Capture at the levels of Al_Si–Cu_i in α-quartz SiO₂", "Capture at the (+1/0) level of Al_Si in α-quartz SiO₂, alone and with a neighbouring defect", "Capture at the (+1/0) level of Cu_i in α-quartz SiO₂, alone and with a neighbouring defect"], "method": "Every value is calculated by DFT, and not measured, in our plane-wave PAW DFT code. Each is under its method's name: the screened hybrid HSE06; DD-r²SCAN, which is r²SCAN with a share of 1/ε∞ = 0.417 of unscreened exact exchange; the middle-range hybrid HISS; or plain r²SCAN, whose gap is too narrow. The cell has 144 sites, on r²SCAN's lattice, with one mean-value k-point and smooth cutoffs centred on 510 eV (HSE06 and HISS) and 540 eV (DD-r²SCAN and r²SCAN). Each charge's start came from a search of many sites, shapes and spins in r²SCAN and HSE06, on an earlier build. HSE06 relaxed those starts. To find two states that a downhill path joins, one charge's structure is then given the other charge and relaxed. Each method relaxed both states at those spins, and followed each along the line through the minima, with closed shells kept unpolarised. Lower electronic states were searched for at both minima's structures, and not at the other points. The points take a looser SCF tolerance than the default, which moved a test's energy by under 0.2 meV. Where the carrier leaves its orbital on the defect, the difference of the two curves is extended as a straight line. Levels have Kumagai and Oba's correction (Phys. Rev. B 89, 195205), and count from that method's own band edges. The ions beyond the cell are added, as a second vibration that a point charge displaces, to the relaxation energies, Huang–Rhys factors, light, barriers and cross-sections. Cross-sections follow Alkauskas, Yan and Van de Walle (Phys. Rev. B 90, 075202), on each method's anharmonic curves. All take HSE06's electron–phonon coupling with the bands within 26 meV of the edge, uncorrected for the cell's charge, and a point charge's Sommerfeld factor at HSE06's harmonic mean mass. That analysis is by our own code. There is no spin–orbit coupling, dispersion term, vibrational entropy or narrowing of the gap by vibrations.", "lab_check": {"result": "This kind missed most of the marks that were set before it was compared with measurements. Only its levels passed. The figures are HSE06's, mostly for Si, Ge and GaN, and no gate oxide or silicon nitride was checked.", "levels": "Passed in HSE06 and DD-r²SCAN, and missed in the other two. 55 of 57 were found, and missed by 0.13 eV on average (10% of the gap), and by up to 0.67. DD-r²SCAN's missed by 0.13, HISS's by 0.18 and r²SCAN's by 0.28. Differences within a host missed by 0.14 eV, which is 90% of their mean size, though those over 0.2 eV had the right sign in 93% of pairs. The only three in oxides (Ga₂O₃ and ZnO) were all about 0.4 eV too shallow (34 to 71% of their depth). HSE06's gaps of GaN and AlN are 8% too narrow, and the other hybrids' 5 to 16% too wide. Oxides' gaps may be further off.", "relaxation_energies": "Missed. 20 were too large by 0.17 eV on average (53% of the measured mean), as an offset and not a factor, and the other hybrids' were larger still. In GaN about 0.07 eV of that comes from how the measured ones are defined. Changes within a host were good to 28%, and those over 0.1 eV had the right sign in 96% of pairs. Ten phonon energies were 37% too low, largely as they leave out the ions beyond the cell.", "light": "Missed. All 16 energies were too low, by 0.45 eV on average (17%; DD-r²SCAN's missed by 12% and HISS's by 11%) and by up to 1.3 in ZnO, though changes over 0.2 eV within a host all had the right sign. Ten widths in GaN were within 11% on average, but their order was unreliable.", "cross_sections": "Missed badly. 30 of 44 got a value. The 16 that release under three times their relaxation energy were off by a median factor of 10, and by up to 10⁵. The other 14 were off by a median factor of about 6,000, and by up to 10¹⁰ or more, nearly all too low, as were all 7 at attractive centres.", "barriers": "Missed. The cross-sections' own had a value for only 11, which missed by 0.02 eV on average, or as much as their size. Of the 16 classical barriers on the curves, 8 were under 0.1 eV, and the rest were 0.12 to 2.3 eV. So a high barrier or a small cross-section here doesn't show that the real capture is slow."}, "known_error": "A random sample, of 69 levels of 25 defects, was repeated in HSE06 in a cell about twice as large, at one k-point. In gaps over 2 eV the levels moved by 0.3% of the gap on average, the relaxation energies by 1.5% of their mean and the barriers by 5% of theirs. In narrower gaps those were 1.3%, 7% and 27%, the last mostly in a few cases. Cross-sections typically moved under twofold, but at worst by over 10⁵ (in Ge). By the later, fuller set of those repeats, about one in nine distances between the minima, and one in seven Huang–Rhys factors, moved by 10% or more. Searching 26 crossings in all coordinates changed their barriers by about 20% of their mean, and lowered 5 by over 0.1 eV. In a small cell, VASP's HSE06 repeated 172 sums of the two relaxation energies to 0.3% of their mean in the wider gaps, and to 0.5% in the narrower. In one more it ended in another electronic state, and was 55% higher. A barrier that rests on an extended curve is rough. Searching 61 defects again, with three times the random moves, found a lower state at 7 of their 183 stable charges (4%).", "definitions": "Q is the mass-weighted distance along the straight line from the higher charge's minimum (x = 0) to the lower's (x = 1). A charge's relaxation energy is its energy at the other's structure above its own minimum. Its phonon energy is from the cell's curvature along Q about that minimum, and its Huang–Rhys factor counts the phonons in its relaxation. A barrier on the curves is the least classical energy at which the two states meet, with the carrier at its band's edge. Tunnelling or a crossing off the line can make a real activation energy far lower, and a repulsive centre's field adds to it. Marcus's is (released − λ)²/4λ, for the mean relaxation energy λ, where the two are within twofold. A capture is inverted if it releases more than the final charge's relaxation energy. Light's energies are vertical ones, between the level and that band's edge. They're given where they lie in the gap and both charges keep the carrier on the defect, and don't show that it glows. A width is at half height, for a Gaussian. It takes one vibration along the line for all those in the cell, and so is narrower than they would give wherever soft and stiff ones both take part. A cross-section is for direct capture by many phonons alone, into one final structure, and is the coefficient over √(3kT/m), with the density-of-states mass. It leaves out capture through excited or hydrogen-like states, other vibrations, Auger capture and light, so a real one can be far larger. The carrier is taken to be in its band, though many oxides trap holes by themselves. A host's atom between the sites, with an empty site beside it, has sometimes just swung aside by about 1 Å, with its bonds whole. A small v is a vacancy.", "notes_with_values_in_HSE06_unless_they_name_another_method": ["Some of these results are doubtful; see the notes after them."], "band_gap_eV": {"HSE06": 7.82, "DD-r²SCAN": 10.58, "HISS": 8.97, "r²SCAN": 6.61}, "level_above_valence_band_eV": {"HSE06": 2.68, "DD-r²SCAN": 4.76, "HISS": 3.28, "r²SCAN": 1.85}, "distance_between_the_minima_u½Å": {"HSE06": 5.32, "DD-r²SCAN": 6.37, "HISS": 5.61, "r²SCAN": 4.77}, "longest_move_of_an_atom_Å": {"HSE06": 0.47, "DD-r²SCAN": 0.61, "HISS": 0.49, "r²SCAN": 0.4}, "part_of_each_relaxation_energy_from_ions_beyond_the_cell_eV": 0.33, "states": [{"charge": 1, "net_spin_μB": 1, "structure_in_HSE06": "One Cu lies between the sites, with 4 O at 1.85 to 2.40 Å. One Al lies on a 4-fold site of Si, with 4 O at 1.68 to 1.81 Å. Those two atoms are 2.72 Å apart.", "relaxation_energy_eV": {"HSE06": 1.26, "DD-r²SCAN": 1.35, "HISS": 1.33, "r²SCAN": 1.09}, "phonon_energy_meV": {"HSE06": 19, "DD-r²SCAN": 18, "HISS": 19, "r²SCAN": 20}, "Huang_Rhys_factor": {"HSE06": 51.0, "DD-r²SCAN": 59.0, "HISS": 55.0, "r²SCAN": 41.0}}, {"charge": 0, "net_spin_μB": 0, "structure_in_HSE06": "One Cu lies between the sites, with 4 O at 1.99 to 2.40 Å. One Al lies on a 4-fold site of Si, with 4 O at 1.70 to 1.78 Å. Those two atoms are 2.68 Å apart.", "relaxation_energy_eV": {"HSE06": 1.34, "DD-r²SCAN": 1.44, "HISS": 1.43, "r²SCAN": 1.25}, "phonon_energy_meV": {"HSE06": 17, "DD-r²SCAN": 15, "HISS": 17, "r²SCAN": 18}, "Huang_Rhys_factor": {"HSE06": 62.0, "DD-r²SCAN": 77.0, "HISS": 68.0, "r²SCAN": 53.0}}], "electron_capture": {"reaction": "Al_Si–Cu_i(+1) + e⁻ → Al_Si–Cu_i(0)", "centre": "attractive", "energy_released_eV": {"HSE06": 5.14, "DD-r²SCAN": 5.82, "HISS": 5.69, "r²SCAN": 4.76}, "barrier_rests_on_an_extended_curve_in": "DD-r²SCAN", "barrier_on_the_curves_eV": {"HSE06": "over 2.5", "DD-r²SCAN": "over 2.5", "HISS": "over 2.5", "r²SCAN": "over 2.5"}, "Marcus's_barrier_eV": {"HSE06": "over 2.5", "DD-r²SCAN": "over 2.5", "HISS": "over 2.5", "r²SCAN": "over 2.5"}, "emitted_light_eV": {"HSE06": 3.8, "DD-r²SCAN": 4.38, "HISS": 4.27, "r²SCAN": 3.52}, "its_width_at_0_K_eV": {"HSE06": 0.57, "DD-r²SCAN": 0.56, "HISS": 0.57, "r²SCAN": 0.56}, "absorbed_light_that_frees_the_carrier_eV": {"HSE06": 6.4, "DD-r²SCAN": 7.16, "HISS": 7.03, "r²SCAN": 5.85}, "doubts_on_the_cross_section": "In HSE06 the capture releases over three times its relaxation energy, where one vibration gives far too little, and other routes usually take over. An attractive centre often captures much faster through its hydrogen-like states.", "direct_multiphonon_cross_section_at_300_K_cm²": {"HSE06": "under 1e-24", "DD-r²SCAN": "under 1e-24", "HISS": "under 1e-24", "r²SCAN": "under 1e-24"}, "in_HSE06": {"coupling_eV_per_u½Å": 0.036, "coupling_taken_at": "Al_Si–Cu_i(0)", "Sommerfeld_factor_at_300_K": 25.0}}, "hole_capture": {"reaction": "Al_Si–Cu_i(0) + h⁺ → Al_Si–Cu_i(+1)", "centre": "neutral", "energy_released_eV": {"HSE06": 2.68, "DD-r²SCAN": 4.76, "HISS": 3.28, "r²SCAN": 1.85}, "barrier_rests_on_an_extended_curve_in": "HSE06, DD-r²SCAN and HISS", "barrier_on_the_curves_eV": {"DD-r²SCAN": "over 2.5"}, "Marcus's_barrier_eV": {"HSE06": 0.37, "DD-r²SCAN": 2.04, "HISS": 0.65, "r²SCAN": 0.1}, "emitted_light_eV": {"HSE06": 1.42, "DD-r²SCAN": 3.42, "HISS": 1.95, "r²SCAN": 0.76}, "its_width_at_0_K_eV": {"HSE06": 0.54, "DD-r²SCAN": 0.53, "HISS": 0.54, "r²SCAN": 0.52}, "absorbed_light_that_frees_the_carrier_eV": {"HSE06": 4.02, "DD-r²SCAN": 6.2, "HISS": 4.7, "r²SCAN": 3.09}, "direct_multiphonon_cross_section_at_300_K_cm²": {"HSE06": 7.9e-20, "DD-r²SCAN": "under 1e-24", "HISS": 1.4e-22, "r²SCAN": 3.2e-17}, "in_HSE06": {"coupling_eV_per_u½Å": 0.0033, "coupling_taken_at": "Al_Si–Cu_i(+1)", "Sommerfeld_factor_at_300_K": 1.0, "coefficient_at_300_K_cm³_per_s": 4.5e-13, "cross_section_cm²": {"150 K": 3.7e-20, "450 K": 1.9e-19}, "its_activation_energy_near_300_K_eV": 0.04}}, "agreement_between_methods": {"the_level_lies": {"in the gap's lower half": "HSE06, DD-r²SCAN, HISS and r²SCAN"}, "the_lower_barrier_on_the_curves_is": {"the hole's": "HSE06, HISS and r²SCAN", "neither, within 0.05 eV or both too high": "DD-r²SCAN"}, "the_electron's_capture_is": {"inverted": "HSE06, DD-r²SCAN, HISS and r²SCAN"}, "the_hole's_capture_is": {"inverted": "HSE06, DD-r²SCAN, HISS and r²SCAN"}, "range_of_λ_among_the_hybrids_as_percent_of_its_mean": 7}, "atoms_in_HSE06": {"orbital_that_takes_the_carrier": "By Löwdin's projections at x = 0.5 and one k-point, which can make like atoms differ, it has 75% on Cu1 (mostly d), 9% on O3 (mostly p) and 8% on O4 (mostly p), and 0% on the half of the atoms that is furthest from the defect.", "bonds_and_near_distances_that_change_most_Å_from_+1_to_0": ["O6–Cu1 2.399 → 3.054", "O4–Cu1 1.855 → 2.017", "O7–Cu1 2.544 → 2.402", "O3–Cu1 1.988 → 2.075", "O5–Cu1 1.922 → 1.986", "Si1–O3 1.639 → 1.602"], "columns": "atom | place at x = 0, in Å from the defect's middle | move to x = 1, in Å | moments at x = 0 and 1, in μB | Bader charges likewise", "nearest_atoms": ["Cu1 | -0.54 -1.20 0.37 | 0.01 -0.04 -0.47 | 0.76 0.00 | 1.31 0.72", "Al1 | 0.54 1.20 -0.37 | -0.01 0.02 0.00 | 0.00 0.00 | 2.59 2.59", "O1 | -0.08 2.53 -1.16 | -0.01 0.09 0.10 | 0.00 0.00 | -1.68 -1.68", "O2 | 2.09 1.34 0.29 | -0.01 0.04 0.04 | 0.00 0.00 | -1.68 -1.68", "O3 | 0.39 -0.40 -1.20 | 0.15 0.26 -0.31 | 0.07 0.00 | -1.57 -1.64", "O4 | -0.61 0.58 0.89 | 0.01 -0.02 -0.06 | 0.07 0.00 | -1.55 -1.63", "O5 | -0.64 -3.11 0.22 | -0.06 -0.06 0.09 | 0.03 0.00 | -1.60 -1.64", "O6 | 0.40 -2.23 2.32 | 0.05 -0.18 0.23 | 0.02 0.00 | -1.65 -1.68", "O7 | -2.54 -1.98 -1.00 | -0.07 -0.05 0.01 | 0.00 0.00 | -1.67 -1.67", "Si1 | 1.38 -1.36 -2.09 | 0.08 0.09 -0.09 | 0.01 0.00 | 3.34 3.34"]}, "curves_in_HSE06": {"columns": "x | Q in u½Å | the cell's energy in eV above its own minimum, of Al_Si–Cu_i(+1) | of Al_Si–Cu_i(0). Brackets mark a point that the curve leaves out, as one charge's electrons are changing their state there or before it, and a dash one that wasn't obtained.", "points": ["-0.89 | -4.71 | 1.462 | 3.967", "-0.63 | -3.37 | 0.649 | 2.839", "-0.36 | -1.90 | 0.181 | 1.900", "0.00 | 0.00 | 0.000 | 1.006", "0.25 | 1.33 | 0.071 | 0.558", "0.50 | 2.66 | 0.265 | 0.246", "0.75 | 3.99 | 0.557 | 0.061", "1.00 | 5.32 | 0.927 | 0.000", "1.38 | 7.33 | 1.600 | 0.139", "1.79 | 9.49 | (2.523) | 0.602", "2.19 | 11.67 | – | 1.406", "2.62 | 13.91 | – | 2.610"]}, "host_crystal": {"primitive_cell_Å": ["4.9192 0.0000 0.0000", "-2.4596 4.2602 0.0000", "0.0000 0.0000 5.4160"], "supercell_matrix": [[-2, 1, 0], [-2, -3, 0], [2, 1, 2]], "nearest_image_Å": 13, "means_over_directions_in_r²SCAN": {"optical_permittivity": 2.4, "static_permittivity": 4.5, "mean_longitudinal_optical_phonon_meV": 124}, "masses_of_one_band_and_valley_in_HSE06": {"electron": {"density_of_states": 0.49, "harmonic_mean": 0.49}, "hole": {"density_of_states": 4.2, "harmonic_mean": 3.0}}}, "notes_on_the_results": {"notes_with_values_in_HSE06_unless_they_name_another_method": ["In DD-r²SCAN an atom moves by over 0.6 Å, so one straight vibration describes the change only roughly.", "A level that involves a strongly relaxed state can depend on the cell. "]}, "run_times": ["HSE06 relaxation and search for lower electronic states in our DFT code, 3 runs (145 atoms): 17 to 24 s each on one H100.", "HSE06 in our DFT code: both charges' relaxations, the points of both curves, and the searches for lower electronic states (145 atoms): 142 s on one H100.", "HSE06 relaxation of the perfect supercell, and band edges in the primitive cell, in our DFT code (144 atoms): 15 s on one H200.", "HSE06 electron–phonon couplings with the band edges in our DFT code (145 atoms): 148 s on one H100.", "DD-r²SCAN in our DFT code: both charges' relaxations, the points of both curves, and the searches for lower electronic states (145 atoms): 251 s on one H100.", "DD-r²SCAN relaxation of the perfect supercell, and band edges in the primitive cell, in our DFT code (144 atoms): 14 s on one H200.", "HISS in our DFT code: both charges' relaxations, the points of both curves, and the searches for lower electronic states (145 atoms): 196 s on one H100.", "HISS relaxation of the perfect supercell, and band edges in the primitive cell, in our DFT code (144 atoms): 24 s on one H200.", "r²SCAN in our DFT code: both charges' relaxations, the points of both curves, and the searches for lower electronic states (145 atoms): 465 s on 32 vCPUs (Intel Xeon 6975P-C).", "r²SCAN relaxation of the perfect supercell, and band edges in the primitive cell, in our DFT code (144 atoms): 10 s on 32 vCPUs (AMD EPYC)."]}